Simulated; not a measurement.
{"subject": "A step of wet etching: the Si–N bond of Si(NH₂)₂–NH in the ring Si(NH₂)₂NH(SiH₂NH)₂, attacked in water by H₃PO₄, with 3 further water molecules", "context": "The cluster is a free molecule that stands for one site of silicon nitride, with no lattice to hold it. The etchant is met in hot phosphoric acid. Clusters and etchants are crossed systematically, so this needn't be a workable etch, and one step's rate isn't a film's etch rate.", "cluster_smiles": "N[Si:1]1(N)N[SiH2]N[SiH2][NH:2]1", "etchant_smiles": "[OH:3]P(O)(O)=O", "numbered_atoms": "1 is the centre, 2 leaves it, and 3 or an atom like it attacks. Protons on N, O, S and halogens are free to move, so the names are of the starting forms.", "total_charge": 0, "method": {"search": "A learned potential (OrbMol-v2), with a correction for the solvent that we fitted to DFT, searched at random for the complexes, intermediates and saddles, with protons passing directly or by way of the other molecules. It kept only paths on which the named etchant breaks the named bond, though a water may bind the centre too, and which leave the cluster's other bonds whole. So an attack by another of the molecules, on another bond or on a capping group may be faster. Most of that search ran on a quicker network that we taught to copy the potential, which then refined the lowest. All structures are closed shells, so no path by way of radicals, or of the solid's own electrons and holes, was searched.", "structures_and_vibrations": "B3LYP-D4 in PySCF, in a C-PCM continuum of water with SMD's radii (but at least 2 Å for metals), then converged the lowest candidates, followed each saddle downhill to both its ends by relaxations in short steps, and gave the vibrations, by differences of its forces. Its basis is def2-SVP on H to F, and def2-TZVP on heavier atoms without the main groups' f functions, with diffuse functions on N, chalcogens and halogens. Every structure, vibration and energy here is from DFT or beyond. ", "energies": "Final energies are single points by PySCF, in the def2-TZVPD basis with density fitting, in SMD's continuum of water at 25 °C, with SMD18's radii for Br and I and at least 2 Å for each metal. Elements past Kr have def2's scalar-relativistic core potentials, and there is no other relativity, no spin–orbit coupling and no counterpoise correction. The second continuum is C-PCM, with 1.2 times the van der Waals radii (1.32 Å for H, and at least 2.4 Å for metals) and no surface tensions. The values in a vacuum are on the same structures. There most ions with two or more negative charges don't bind their last electrons, which only the basis holds in. CCSD(T) is a composite estimate of its basis limit in a vacuum, with ωB97M-V's solvation energy added: Hartree–Fock in quadruple zeta, MP2's correlation extrapolated from triple and quadruple zeta (both by PySCF), and Psi4's DLPNO-CCSD(T) less its local MP2 in triple zeta, with its normal cut-offs, but for a tight one on pairs and looser ones on triples. The bases are jun-cc-pV(n+d)Z for H, B to F and Al to Cl, cc-pwCVnZ for the d block, and aug-cc-pwCVnZ less its highest diffuse shell for the heavier p block, with core potentials from Cu on. The d block's outer cores and the heavier p block's d shells are correlated, and other cores are frozen. On 14 small reactions of ours, the local approximation was 0.014 eV (0.6% of their mean size) from canonical CCSD(T) on average, and at most 0.04 eV (3%), and bound every complex a little too weakly.", "charges_and_bond_orders": "Charges, Wiberg's bond orders (both in intrinsic atomic orbitals) and frontier levels are ωB97M-V's in SMD. Atoms are numbered by their lines in that point's own structure, and angles are in degrees.", "free_energies": "A free energy adds to each method's energy the zero-point and thermal terms of a rigid rotor and harmonic oscillator, with Grimme's free-rotor entropy for soft modes, at 1 mol/L. Each state is the lowest arrangement that was found for it, with no symmetry number or entropy of conformers, so values are for one bond. Changes of conformer and of hydrogen bonds, the moves of protons away from an intermediate's centre or within the reactants' and products' complexes, and a metal's uptake of water are all taken to be fast.", "barriers_and_rates": "The barrier is the largest rise in free energy along the path, from the separate reactants, their complex, or any intermediate that is reached before that rise's top. B3LYP-D4, with estimated thermal terms, judges which minima off the path are so reached. But where such a minimum seemed deep enough to raise the barrier, and its way in lay within about 30 kJ/mol of that top, ωB97M-V at 25 °C settles it for all methods. Every method's barrier is along the path that is lowest by ωB97M-V, which needn't be its own lowest. Rates are Eyring's, with no tunnelling or recrossing. The continuum is that of pure water at 25 °C at every temperature, which is a rough stand-in for a hot or concentrated bath, and its own entropy is counted in the energy. Bringing molecules together costs a gas's entropy here, so a barrier from the separate reactants probably grows too fast with temperature, by roughly 15 kJ/mol in 100 K, and these rates give no reliable activation energy."}, "known_errors": "These calculations missed their check against measurements, in every method. On 31 measured rates of molecules in water, ωB97M-V's barriers are 13 kJ/mol (17%) off on average, which is over a hundredfold in rate. It orders 49 of 53 clearly different pairs of molecules' rates rightly, but its differences are about as far off as the measured ones are large. Against 19 etch rates of Si, Ge and their compounds, each taken as one site's barrier, it's 27 kJ/mol (30%) off, and orders only 16 of 21 clear pairs rightly, so it doesn't predict selectivities. Its 22 activation energies are 30 kJ/mol (51%) too low on average. No molecule tested an oxidation, fluoride's attack on Si, or any bond of Si or Ge but Si–O, and nothing tested HfO₂, ZrO₂, a low-k film or any III–V compound but AlN. For Si–N bonds, ωB97M-V's barriers are 38 kJ/mol (40%) too low on average against six etch rates of silicon nitride, and they wrongly make it faster than silica in dilute HF. In our own tests, three new searches in place of the one, with an earlier and less thorough way of following them up, moved 102 barriers by 4 kJ/mol (6%) on average, 13 of them by over 10, and by at most 26. Converging and vibrating the structures again in a triple-zeta basis on every atom moved 21 smaller cases' barriers by 1.2 kJ/mol (1.4%) on average, and by at most 4. The forces leave out the grid's response. Adding it, on a finer grid, moved 34 structures' free energies by 0.3 kJ/mol on average (0.4% of a typical barrier), and by at most 3.", "separate_reactants": {"about": "The zero of every level is the cluster alone at 1 mol/L, and the etchant together with its waters at 1 mol/L, each in the continuum.", "cluster": {"centre": "Si2", "centre's_charge": 1.74, "centre's_neighbours": [{"atoms": "Si2–N8", "group": "NH(Si), which leaves", "length_ang": 1.729, "bond_order": 0.75, "charge": -1.21, "hydrogen_bonds_accepted": 0}, {"atoms": "Si2–N1", "group": "NH₂", "length_ang": 1.717, "bond_order": 0.82, "charge": -1.05, "hydrogen_bonds_accepted": 0, "angle_from_the_leaving_atom": 105}, {"atoms": "Si2–N3", "group": "NH₂", "length_ang": 1.718, "bond_order": 0.82, "charge": -1.05, "hydrogen_bonds_accepted": 0, "angle_from_the_leaving_atom": 121}, {"atoms": "Si2–N4", "group": "NH(Si)", "length_ang": 1.736, "bond_order": 0.74, "charge": -1.2, "hydrogen_bonds_accepted": 0, "angle_from_the_leaving_atom": 103}], "highest_filled_eV": -9.247, "lowest_empty_eV": 0.803}, "etchant_with_its_waters": {"molecules": "H₃PO₄ + 3 H₂O", "highest_filled_eV": -11.023, "imaginary_modes_counted_as_real_per_cm": ["14i"]}}, "mechanism": "associative: the centre takes a new group, and the bond breaks afterwards", "lowest_path_found": [{"point": "the reactants' complex", "molecules": "Si₃H₁₂N₅⁺ + H₂PO₄⁻ + 3 H₂O", "free_energy_at_25_C_kJ_per_mol": {"ωB97M-V": -7.1, "PBE0-D3(BJ)": -19.6, "r²SCAN-D4": -16.8, "LC-ωPBE-D3(BJ)": -14.4, "ωB97M-V in C-PCM": -1.0}, "energy_without_thermal_terms_by_ωB97M-V_kJ_per_mol": -78.5, "centre": "Si2", "centre's_charge": 1.78, "centre's_neighbours": [{"atoms": "Si2–N8", "group": "NH(Si), which leaves", "length_ang": 1.7, "bond_order": 0.83, "charge": -1.2, "hydrogen_bonds_accepted": 0}, {"atoms": "Si2–N1", "group": "NH₃", "length_ang": 1.828, "bond_order": 0.56, "charge": -0.81, "hydrogen_bonds_accepted": 0, "angle_from_the_leaving_atom": 109}, {"atoms": "Si2–N3", "group": "NH₂", "length_ang": 1.719, "bond_order": 0.81, "charge": -1.0, "hydrogen_bonds_accepted": 1, "angle_from_the_leaving_atom": 117}, {"atoms": "Si2–N4", "group": "NH(Si)", "length_ang": 1.694, "bond_order": 0.84, "charge": -1.2, "hydrogen_bonds_accepted": 0, "angle_from_the_leaving_atom": 110}]}, {"point": "saddle 1", "what": "Between the two ends of its descents, Si2–O13 forms.", "unstable_mode_per_cm": "78i", "that_mode_mostly_changes": ["Si2–O13"], "free_energy_at_25_C_kJ_per_mol": {"ωB97M-V": 6.7, "PBE0-D3(BJ)": 3.6, "r²SCAN-D4": 3.0, "LC-ωPBE-D3(BJ)": -1.3, "ωB97M-V in C-PCM": 12.4}, "energy_without_thermal_terms_by_ωB97M-V_kJ_per_mol": -70.2, "centre": "Si2", "centre's_charge": 1.73, "centre's_neighbours": [{"atoms": "Si2–N8", "group": "NH(Si), which leaves", "length_ang": 1.708, "bond_order": 0.78, "charge": -1.2, "hydrogen_bonds_accepted": 0}, {"atoms": "Si2–N1", "group": "NH₃", "length_ang": 1.907, "bond_order": 0.49, "charge": -0.77, "hydrogen_bonds_accepted": 0, "angle_from_the_leaving_atom": 101}, {"atoms": "Si2–N3", "group": "NH₂", "length_ang": 1.689, "bond_order": 0.9, "charge": -1.02, "hydrogen_bonds_accepted": 0, "angle_from_the_leaving_atom": 121}, {"atoms": "Si2–N4", "group": "NH(Si)", "length_ang": 1.717, "bond_order": 0.78, "charge": -1.19, "hydrogen_bonds_accepted": 0, "angle_from_the_leaving_atom": 108}, {"atoms": "Si2–O13", "group": "O(P)", "length_ang": 2.437, "bond_order": 0.15, "charge": -1.01, "hydrogen_bonds_accepted": 1, "angle_from_the_leaving_atom": 88}]}, {"point": "intermediate 1", "what": "an adduct", "molecules": "Si₃H₁₄PN₅O₄ + 3 H₂O", "free_energy_at_25_C_kJ_per_mol": {"ωB97M-V": -15.3, "PBE0-D3(BJ)": -25.3, "r²SCAN-D4": -24.6, "LC-ωPBE-D3(BJ)": -28.0, "ωB97M-V in C-PCM": -11.4}, "energy_without_thermal_terms_by_ωB97M-V_kJ_per_mol": -98.9, "centre": "Si2", "centre's_charge": 1.71, "centre's_neighbours": [{"atoms": "Si2–N8", "group": "NH(Si), which leaves", "length_ang": 1.787, "bond_order": 0.67, "charge": -1.16, "hydrogen_bonds_accepted": 1}, {"atoms": "Si2–N1", "group": "NH₃", "length_ang": 2.035, "bond_order": 0.4, "charge": -0.76, "hydrogen_bonds_accepted": 0, "angle_from_the_leaving_atom": 90}, {"atoms": "Si2–N3", "group": "NH₂", "length_ang": 1.733, "bond_order": 0.8, "charge": -0.98, "hydrogen_bonds_accepted": 1, "angle_from_the_leaving_atom": 118}, {"atoms": "Si2–N4", "group": "NH(Si)", "length_ang": 1.736, "bond_order": 0.76, "charge": -1.18, "hydrogen_bonds_accepted": 0, "angle_from_the_leaving_atom": 112}, {"atoms": "Si2–O13", "group": "O(P)", "length_ang": 1.809, "bond_order": 0.48, "charge": -0.98, "hydrogen_bonds_accepted": 0, "angle_from_the_leaving_atom": 93}]}, {"point": "saddle 2", "what": "Between the two ends of its descents, H30 moves from O12 to N8.", "unstable_mode_per_cm": "700i", "that_mode_mostly_changes": ["N8–H30", "O12–H30"], "free_energy_at_25_C_kJ_per_mol": {"ωB97M-V": -16.4, "PBE0-D3(BJ)": -29.4, "r²SCAN-D4": -30.1, "LC-ωPBE-D3(BJ)": -31.6, "ωB97M-V in C-PCM": -10.3}, "energy_without_thermal_terms_by_ωB97M-V_kJ_per_mol": -95.0, "note": "By ωB97M-V, with the thermal terms, it lies under a neighbouring minimum, and so is no barrier from that side.", "centre": "Si2", "centre's_charge": 1.71, "centre's_neighbours": [{"atoms": "Si2–N8", "group": "NH(Si), which leaves", "length_ang": 1.81, "bond_order": 0.63, "charge": -1.1, "hydrogen_bonds_accepted": 1}, {"atoms": "Si2–N1", "group": "NH₃", "length_ang": 2.032, "bond_order": 0.41, "charge": -0.77, "hydrogen_bonds_accepted": 0, "angle_from_the_leaving_atom": 89}, {"atoms": "Si2–N3", "group": "NH₂", "length_ang": 1.731, "bond_order": 0.81, "charge": -0.98, "hydrogen_bonds_accepted": 1, "angle_from_the_leaving_atom": 118}, {"atoms": "Si2–N4", "group": "NH(Si)", "length_ang": 1.734, "bond_order": 0.77, "charge": -1.18, "hydrogen_bonds_accepted": 0, "angle_from_the_leaving_atom": 112}, {"atoms": "Si2–O13", "group": "O(P)", "length_ang": 1.791, "bond_order": 0.5, "charge": -0.98, "hydrogen_bonds_accepted": 0, "angle_from_the_leaving_atom": 92}], "other_changing_bonds": [{"atoms": "N8–H30", "length_ang": 1.386, "bond_order": 0.34}, {"atoms": "O12–H30", "length_ang": 1.142, "bond_order": 0.49}]}, {"point": "intermediate 2", "what": "an adduct", "molecules": "Si₃H₁₄PN₅O₄ + 3 H₂O", "free_energy_at_25_C_kJ_per_mol": {"ωB97M-V": -41.1, "PBE0-D3(BJ)": -48.4, "r²SCAN-D4": -49.0, "LC-ωPBE-D3(BJ)": -50.6, "ωB97M-V in C-PCM": -32.1}, "energy_without_thermal_terms_by_ωB97M-V_kJ_per_mol": -134.5, "centre": "Si2", "centre's_charge": 1.73, "centre's_neighbours": [{"atoms": "Si2–N8", "group": "NH₂(Si), which leaves", "length_ang": 1.991, "bond_order": 0.44, "charge": -0.94, "hydrogen_bonds_accepted": 0}, {"atoms": "Si2–N1", "group": "NH₃", "length_ang": 1.959, "bond_order": 0.47, "charge": -0.77, "hydrogen_bonds_accepted": 0, "angle_from_the_leaving_atom": 174}, {"atoms": "Si2–N3", "group": "NH₂", "length_ang": 1.736, "bond_order": 0.79, "charge": -1.0, "hydrogen_bonds_accepted": 1, "angle_from_the_leaving_atom": 89}, {"atoms": "Si2–N4", "group": "NH(Si)", "length_ang": 1.732, "bond_order": 0.78, "charge": -1.18, "hydrogen_bonds_accepted": 0, "angle_from_the_leaving_atom": 94}, {"atoms": "Si2–O13", "group": "O(P)", "length_ang": 1.672, "bond_order": 0.64, "charge": -0.99, "hydrogen_bonds_accepted": 0, "angle_from_the_leaving_atom": 86}]}, {"point": "saddle 3", "what": "Between the two ends of its descents, Si2–N8 breaks.", "unstable_mode_per_cm": "135i", "that_mode_mostly_changes": ["Si2–N8"], "free_energy_at_25_C_kJ_per_mol": {"ωB97M-V": -29.7, "PBE0-D3(BJ)": -34.6, "r²SCAN-D4": -36.5, "LC-ωPBE-D3(BJ)": -35.0, "ωB97M-V in C-PCM": -19.8}, "energy_without_thermal_terms_by_ωB97M-V_kJ_per_mol": -114.1, "centre": "Si2", "centre's_charge": 1.78, "centre's_neighbours": [{"atoms": "Si2–N8", "group": "NH₂(Si), which leaves", "length_ang": 2.54, "bond_order": 0.17, "charge": -0.98, "hydrogen_bonds_accepted": 0}, {"atoms": "Si2–N1", "group": "NH₃", "length_ang": 1.883, "bond_order": 0.52, "charge": -0.78, "hydrogen_bonds_accepted": 0, "angle_from_the_leaving_atom": 170}, {"atoms": "Si2–N3", "group": "NH₂", "length_ang": 1.706, "bond_order": 0.85, "charge": -1.0, "hydrogen_bonds_accepted": 1, "angle_from_the_leaving_atom": 81}, {"atoms": "Si2–N4", "group": "NH(Si)", "length_ang": 1.703, "bond_order": 0.8, "charge": -1.19, "hydrogen_bonds_accepted": 0, "angle_from_the_leaving_atom": 89}, {"atoms": "Si2–O13", "group": "O(P)", "length_ang": 1.634, "bond_order": 0.71, "charge": -0.97, "hydrogen_bonds_accepted": 0, "angle_from_the_leaving_atom": 78}], "other_imaginary_modes_counted_as_real_per_cm": ["26i"]}, {"point": "the products' complex", "molecules": "Si₃H₁₆PN₅O₅ + 2 H₂O", "free_energy_at_25_C_kJ_per_mol": {"ωB97M-V": -92.3, "PBE0-D3(BJ)": -100.1, "r²SCAN-D4": -106.1, "LC-ωPBE-D3(BJ)": -102.2, "ωB97M-V in C-PCM": -72.3}, "energy_without_thermal_terms_by_ωB97M-V_kJ_per_mol": -192.8, "centre": "Si2", "centre's_charge": 1.79, "centre's_neighbours": [{"atoms": "Si2–N8", "group": "NH₃(Si), which leaves", "length_ang": 4.879, "bond_order": 0, "charge": -0.82, "hydrogen_bonds_accepted": 0}, {"atoms": "Si2–N1", "group": "NH₃", "length_ang": 1.947, "bond_order": 0.46, "charge": -0.77, "hydrogen_bonds_accepted": 0}, {"atoms": "Si2–N3", "group": "NH₃", "length_ang": 1.973, "bond_order": 0.45, "charge": -0.77, "hydrogen_bonds_accepted": 0}, {"atoms": "Si2–N4", "group": "NH(Si)", "length_ang": 1.726, "bond_order": 0.78, "charge": -1.19, "hydrogen_bonds_accepted": 0}, {"atoms": "Si2–O13", "group": "O(P)", "length_ang": 1.666, "bond_order": 0.67, "charge": -1.01, "hydrogen_bonds_accepted": 0}, {"atoms": "Si2–O15", "group": "OH", "length_ang": 1.669, "bond_order": 0.73, "charge": -0.91, "hydrogen_bonds_accepted": 0}]}], "barrier": {"at_25_C_kJ_per_mol": {"ωB97M-V": 13.8, "PBE0-D3(BJ)": 23.2, "r²SCAN-D4": 19.7, "LC-ωPBE-D3(BJ)": 15.6, "ωB97M-V in C-PCM": 13.4}, "range_over_the_methods_kJ_per_mol": 9.8, "that_range_as_percent_of_ωB97M-V's_barrier": 71, "by_ωB97M-V_it_runs": "from the reactants' complex to saddle 1", "its_parts_by_ωB97M-V_kJ_per_mol": {"energy_in_a_vacuum": 39.2, "the_continuum": -30.9, "zero_point_energy": 0.8, "thermal_enthalpy": -2.0, "minus_T_times_entropy": 6.8}, "the_same_rise_by_the_structures'_B3LYP-D4_kJ_per_mol": 27.5}, "rates": [{"celsius": 25, "barrier_by_ωB97M-V_kJ_per_mol": 13.8, "log10_of_the_rate_per_second_with_1_mol_per_L_of_etchant": {"ωB97M-V": 10.4, "PBE0-D3(BJ)": 8.7, "r²SCAN-D4": 9.3, "LC-ωPBE-D3(BJ)": 10.1, "ωB97M-V in C-PCM": 10.5}, "log10_of_the_dilute_rate_constant_from_the_separate_reactants_by_ωB97M-V_L_per_mol_s": "so high that the reactants' meeting would limit it"}, {"celsius": 80, "barrier_by_ωB97M-V_kJ_per_mol": 18.2, "log10_of_the_rate_per_second_with_1_mol_per_L_of_etchant": {"ωB97M-V": 10.2, "PBE0-D3(BJ)": 9.3, "r²SCAN-D4": 9.8, "LC-ωPBE-D3(BJ)": 10.6, "ωB97M-V in C-PCM": 9.3}}, {"celsius": 160, "barrier_by_ωB97M-V_kJ_per_mol": 35.1, "log10_of_the_rate_per_second_with_1_mol_per_L_of_etchant": {"ωB97M-V": 8.7, "PBE0-D3(BJ)": 9.1, "r²SCAN-D4": 9.2, "LC-ωPBE-D3(BJ)": 9.7, "ωB97M-V in C-PCM": 8.0}}], "ways_into_side_wells": [{"from": "intermediate 2", "to": "an adduct", "point": "saddle 4", "what": "Between the two ends of its descents, H30 moves from O12 to O14 and H32 moves from O14 to N3.", "unstable_mode_per_cm": "856i", "that_mode_mostly_changes": ["N3–H32", "O14–H32"], "free_energy_at_25_C_kJ_per_mol": {"ωB97M-V": -1.2, "PBE0-D3(BJ)": -19.1, "r²SCAN-D4": -24.2, "LC-ωPBE-D3(BJ)": -17.4, "ωB97M-V in C-PCM": 17.9}, "energy_without_thermal_terms_by_ωB97M-V_kJ_per_mol": -90.9, "centre": "Si2", "centre's_charge": 1.74, "centre's_neighbours": [{"atoms": "Si2–N8", "group": "NH₂(Si), which leaves", "length_ang": 1.99, "bond_order": 0.44, "charge": -0.94, "hydrogen_bonds_accepted": 0}, {"atoms": "Si2–N1", "group": "NH₃", "length_ang": 1.948, "bond_order": 0.47, "charge": -0.77, "hydrogen_bonds_accepted": 0, "angle_from_the_leaving_atom": 174}, {"atoms": "Si2–N3", "group": "NH₂", "length_ang": 1.796, "bond_order": 0.66, "charge": -0.91, "hydrogen_bonds_accepted": 1, "angle_from_the_leaving_atom": 88}, {"atoms": "Si2–N4", "group": "NH(Si)", "length_ang": 1.72, "bond_order": 0.82, "charge": -1.17, "hydrogen_bonds_accepted": 0, "angle_from_the_leaving_atom": 94}, {"atoms": "Si2–O13", "group": "O(P)", "length_ang": 1.65, "bond_order": 0.7, "charge": -1.0, "hydrogen_bonds_accepted": 0, "angle_from_the_leaving_atom": 87}], "other_changing_bonds": [{"atoms": "N3–H32", "length_ang": 1.35, "bond_order": 0.38}, {"atoms": "O12–H30", "length_ang": 1.496, "bond_order": 0.21}, {"atoms": "O14–H30", "length_ang": 1.045, "bond_order": 0.62}, {"atoms": "O14–H32", "length_ang": 1.177, "bond_order": 0.46}]}, {"from": "an adduct", "to": "an adduct", "point": "saddle 5", "what": "Between the two ends of its descents, H21 moves from N4 to O11.", "unstable_mode_per_cm": "1027i", "that_mode_mostly_changes": ["N4–H21", "O11–H21"], "free_energy_at_25_C_kJ_per_mol": {"ωB97M-V": -10.5, "PBE0-D3(BJ)": -28.2, "r²SCAN-D4": -30.4, "LC-ωPBE-D3(BJ)": -28.4, "ωB97M-V in C-PCM": 3.1}, "energy_without_thermal_terms_by_ωB97M-V_kJ_per_mol": -88.5, "centre": "Si2", "centre's_charge": 1.74, "centre's_neighbours": [{"atoms": "Si2–N8", "group": "NH(Si), which leaves", "length_ang": 1.72, "bond_order": 0.82, "charge": -1.17, "hydrogen_bonds_accepted": 0}, {"atoms": "Si2–N1", "group": "NH₃", "length_ang": 1.968, "bond_order": 0.46, "charge": -0.77, "hydrogen_bonds_accepted": 0, "angle_from_the_leaving_atom": 90}, {"atoms": "Si2–N3", "group": "NH₃", "length_ang": 1.868, "bond_order": 0.55, "charge": -0.78, "hydrogen_bonds_accepted": 0, "angle_from_the_leaving_atom": 121}, {"atoms": "Si2–N4", "group": "NH(Si)", "length_ang": 1.873, "bond_order": 0.56, "charge": -1.07, "hydrogen_bonds_accepted": 1, "angle_from_the_leaving_atom": 95}, {"atoms": "Si2–O12", "group": "O(P)", "length_ang": 1.667, "bond_order": 0.69, "charge": -0.99, "hydrogen_bonds_accepted": 0, "angle_from_the_leaving_atom": 126}], "other_changing_bonds": [{"atoms": "N4–H21", "length_ang": 1.312, "bond_order": 0.4}, {"atoms": "O11–H21", "length_ang": 1.198, "bond_order": 0.43}], "other_imaginary_modes_counted_as_real_per_cm": ["18i"]}], "net_reaction": {"about": "That bond's reaction with the neutral reagent, between separate molecules in the continuum with no explicit water, each at 1 mol/L but for water, which is pure. The form of N[SiH2]N[SiH2]N[Si](N)(N)OP(=O)(O)O that is used has NH₃(Si) and O(P) in place of the named form's NH₂(Si) and OH(P), since none was found that is clearly lower by ωB97M-V. Against eight measured equilibria, ωB97M-V's net reactions are 28 kJ/mol (109%) too favourable for the four in which HF replaces a borate's OH, and 6 (47%) off on average for the rest.", "smiles": "N[Si]1(N)N[SiH2]N[SiH2]N1 + O=P(O)(O)O >> N[SiH2]N[SiH2]N[Si](N)(N)OP(=O)(O)O", "free_energy_at_25_C_kJ_per_mol": {"ωB97M-V": -63.6, "PBE0-D3(BJ)": -72.6, "r²SCAN-D4": -71.4, "LC-ωPBE-D3(BJ)": -71.4, "CCSD(T)": -59.2, "ωB97M-V in C-PCM": -53.3}, "energy_without_thermal_terms_by_ωB97M-V_kJ_per_mol": -130.5}, "other_saddles_or_held_points": {"about": "These are the structures' own B3LYP-D4 energies, with no thermal terms, above the reactants' complex. None is on the paths above.", "list": [{"between": ["the products' complex", "an adduct"], "is_a_saddle": true, "energy_kJ_per_mol": -11.4, "changing_bonds_ang": ["Si–N 2.75"]}, {"between": ["an adduct", "an adduct"], "is_a_saddle": true, "energy_kJ_per_mol": -4.6, "changing_bonds_ang": ["N–H 1.29", "O–H 1.56", "O–H 1.23", "O–H 1.02"]}, {"between": ["an adduct", "an adduct"], "is_a_saddle": true, "energy_kJ_per_mol": -1.4, "changing_bonds_ang": ["Si–O 2.62"]}, {"between": ["the reactants' complex", "an adduct"], "is_a_saddle": true, "energy_kJ_per_mol": 41.4, "changing_bonds_ang": ["Si–O 2.48", "O–H 1.94"]}]}, "starts_in_the_search": 9924, "series": ["Si(NH₂)₂ in a ring of NH and SiH₂, in which what changes is the ring's size", "Si(NH₂)₂–NH in the ring Si(NH₂)₂NH(SiH₂NH)₂ with each etchant"], "structures_ang": {"the separate cluster": ["N -1.972 -1.270 1.023", "Si -0.538 -1.023 0.110", "N -0.107 -2.603 -0.409", "N 0.904 -0.410 0.858", "Si 1.445 1.198 1.162", "N 0.915 2.140 -0.181", "Si 0.084 1.504 -1.559", "N -0.930 0.209 -1.038", "H -2.522 -0.470 1.327", "H -2.019 -2.021 1.708", "H -0.824 -3.228 -0.771", "H 0.777 -2.756 -0.890", "H 1.495 -1.135 1.268", "H 0.911 1.803 2.416", "H 2.924 1.151 1.323", "H 0.984 3.156 -0.107", "H -0.739 2.572 -2.177", "H 1.061 1.038 -2.584", "H -1.848 0.144 -1.478"], "the reactants' complex": ["N 0.143 -0.899 1.483", "Si 0.881 0.752 1.216", "N -0.257 1.421 0.115", "N 2.404 0.552 0.501", "Si 3.977 0.766 1.201", "N 3.740 0.954 2.900", "Si 2.417 1.620 3.781", "N 1.047 1.524 2.722", "O -0.382 -0.015 -2.257", "P -0.781 -1.548 -2.012", "O -2.259 -1.482 -1.378", "O 0.097 -2.159 -0.954", "O -0.813 -2.202 -3.364", "O -4.059 -0.484 -3.026", "O -2.604 -1.317 -5.165", "O -2.676 -0.616 1.251", "H 0.192 -1.473 0.596", "H -0.875 -0.845 1.699", "H -1.241 1.381 0.388", "H -0.051 2.367 -0.212", "H 2.394 0.273 -0.483", "H 4.840 -0.418 0.964", "H 4.644 1.936 0.572", "H 4.510 0.609 3.477", "H 2.245 0.840 5.033", "H 2.596 3.043 4.174", "H 0.218 2.034 3.038", "H -2.191 -0.616 -5.693", "H -2.955 -1.080 -1.987", "H -0.319 0.520 -1.409", "H -3.609 -0.689 -3.887", "H -4.095 0.483 -2.979", "H -3.296 -1.219 1.688", "H -1.887 -1.639 -4.553", "H 0.604 -1.424 2.234", "H -2.600 -0.949 0.328"], "saddle 1": ["N 1.830 -1.007 -2.813", "Si 0.999 -0.589 -1.148", "N 2.238 -1.250 -0.209", "N 0.730 1.077 -1.469", "Si -0.647 2.030 -1.052", "N -2.016 0.935 -1.024", "Si -1.937 -0.617 -1.842", "N -0.497 -1.395 -1.313", "O -0.676 -1.938 2.362", "P -0.705 -0.467 2.068", "O -2.157 -0.048 1.540", "O -0.570 0.273 3.473", "O 0.318 0.078 1.095", "O 1.997 2.084 1.678", "O -0.765 -3.820 0.439", "O -0.045 2.870 3.309", "H 2.719 -0.514 -2.967", "H 2.032 -2.009 -2.906", "H 3.035 -1.745 -0.599", "H 2.224 -1.225 0.804", "H 1.431 1.554 -2.037", "H -0.801 3.064 -2.108", "H -0.576 2.737 0.246", "H -2.921 1.410 -1.097", "H -1.944 -0.420 -3.314", "H -3.115 -1.427 -1.459", "H -0.607 -2.288 -0.816", "H -0.765 -3.144 1.167", "H -2.134 0.370 0.624", "H 0.744 2.738 2.723", "H 1.218 -0.760 -3.599", "H 2.728 1.717 2.198", "H -1.662 -4.185 0.435", "H 1.430 1.303 1.439", "H -0.443 1.268 3.415", "H -0.689 3.342 2.758"], "intermediate 1": ["N 2.031 -0.093 -2.311", "Si 0.997 0.404 -0.630", "N 2.390 -0.120 0.258", "N 0.648 1.960 -1.319", "Si -0.932 2.657 -1.208", "N -2.065 1.351 -1.324", "Si -1.658 -0.206 -1.925", "N -0.250 -0.806 -1.046", "O -1.864 1.079 2.417", "P -0.731 0.212 1.983", "O 0.147 -0.122 3.247", "O -1.188 -1.172 1.375", "O 0.157 0.872 0.903", "O 2.075 -2.882 0.737", "O -4.124 1.325 0.910", "O 1.564 -2.283 3.322", "H 1.454 -0.004 -3.152", "H 2.856 0.498 -2.464", "H 3.310 -0.127 -0.177", "H 2.467 0.197 1.223", "H 1.207 2.277 -2.109", "H -1.026 3.621 -2.337", "H -1.222 3.401 0.041", "H -2.878 1.392 -0.697", "H -1.324 -0.157 -3.373", "H -2.798 -1.130 -1.722", "H 0.121 -1.671 -1.451", "H -3.317 1.254 1.479", "H 0.709 -0.973 3.225", "H -0.860 -1.215 0.390", "H 2.372 -1.060 -2.295", "H 2.170 -1.919 0.500", "H -4.488 2.201 1.103", "H 1.269 -3.171 0.282", "H 1.053 -2.986 3.752", "H 1.730 -2.603 2.395"], "saddle 2": ["N 1.999 -0.124 -2.283", "Si 0.995 0.425 -0.603", "N 2.396 -0.085 0.275", "N 0.631 1.955 -1.336", "Si -0.945 2.660 -1.217", "N -2.079 1.352 -1.321", "Si -1.660 -0.199 -1.918", "N -0.268 -0.813 -0.986", "O -1.858 1.078 2.424", "P -0.736 0.201 1.974", "O 0.160 -0.126 3.233", "O -1.169 -1.153 1.332", "O 0.155 0.902 0.905", "O 2.114 -2.866 0.729", "O -4.110 1.336 0.920", "O 1.539 -2.325 3.317", "H 1.414 -0.061 -3.122", "H 2.818 0.467 -2.461", "H 3.314 -0.101 -0.166", "H 2.479 0.234 1.239", "H 1.181 2.254 -2.139", "H -1.046 3.614 -2.353", "H -1.226 3.409 0.030", "H -2.889 1.390 -0.688", "H -1.252 -0.153 -3.343", "H -2.790 -1.136 -1.743", "H 0.106 -1.677 -1.391", "H -3.303 1.260 1.490", "H 0.700 -0.986 3.212", "H -0.791 -1.142 0.255", "H 2.345 -1.089 -2.243", "H 2.198 -1.900 0.508", "H -4.471 2.213 1.114", "H 1.322 -3.162 0.254", "H 0.999 -3.028 3.710", "H 1.730 -2.625 2.389"], "intermediate 2": ["N 1.927 -0.862 -1.173", "Si 0.527 0.320 -0.481", "N 0.004 0.627 -2.108", "N 1.686 1.248 0.410", "Si 1.752 2.792 1.185", "N 0.262 2.976 2.044", "Si -1.018 1.848 1.923", "N -1.025 1.374 0.185", "O 0.464 -3.293 1.150", "P -0.556 -2.493 0.392", "O -1.980 -2.546 0.876", "O -0.468 -2.953 -1.142", "O -0.122 -0.966 0.367", "O -2.033 -1.335 -2.579", "O 2.963 -2.282 1.169", "O -3.285 -0.474 -0.226", "H 1.527 -1.615 -1.742", "H 2.438 -1.328 -0.400", "H -0.547 1.459 -2.312", "H 0.657 0.468 -2.873", "H 2.609 0.813 0.437", "H 2.944 2.779 2.069", "H 1.907 3.932 0.242", "H 0.055 3.883 2.466", "H -0.845 0.595 2.680", "H -2.302 2.493 2.264", "H -1.860 0.790 -0.018", "H 2.051 -2.671 1.230", "H -1.151 2.229 -0.371", "H -1.102 -2.449 -1.736", "H 2.621 -0.383 -1.756", "H -1.339 -0.628 -2.534", "H 3.023 -1.666 1.914", "H -2.668 -1.053 -1.884", "H -2.914 -1.256 0.266", "H -4.202 -0.374 0.066"], "saddle 3": ["N 2.094 -0.747 -1.354", "Si 0.712 0.371 -0.733", "N -0.028 0.579 -2.256", "N 1.616 1.578 0.058", "Si 1.735 1.853 1.762", "N 0.130 2.163 2.309", "Si -1.155 2.694 1.294", "N -1.418 1.547 -0.004", "O 0.722 -2.800 1.572", "P -0.341 -2.153 0.734", "O -1.726 -2.064 1.308", "O -0.345 -2.886 -0.684", "O 0.127 -0.659 0.393", "O -1.965 -1.623 -2.346", "O 3.211 -1.913 1.008", "O -3.643 -1.004 -0.254", "H 1.755 -1.553 -1.894", "H 2.621 -1.138 -0.541", "H -0.649 1.365 -2.427", "H 0.526 0.379 -3.090", "H 2.206 2.161 -0.537", "H 2.277 0.700 2.524", "H 2.669 2.996 1.923", "H -0.090 2.004 3.292", "H -2.345 2.871 2.162", "H -0.847 3.967 0.599", "H -1.948 0.715 0.264", "H 2.321 -2.261 1.281", "H -1.908 1.966 -0.799", "H -0.997 -2.494 -1.347", "H 2.772 -0.259 -1.949", "H -1.388 -0.828 -2.418", "H 3.412 -1.216 1.651", "H -2.667 -1.364 -1.700", "H -2.993 -1.418 0.375", "H -4.452 -1.532 -0.175"], "the products' complex": ["N 1.084 -2.128 1.241", "Si -0.748 -1.470 1.190", "N -2.657 -0.977 1.107", "N -0.310 0.154 1.579", "Si 1.176 0.997 1.838", "N 2.118 1.287 0.408", "Si 1.951 2.511 -0.761", "N 0.518 2.145 -1.833", "O -2.212 -0.168 -1.549", "P -1.104 -1.191 -1.821", "O -1.492 -2.283 -2.789", "O 0.222 -0.500 -2.188", "O -0.830 -1.950 -0.403", "O 2.527 -1.242 -1.139", "O -1.060 -2.625 2.353", "O -1.972 2.257 -0.517", "H 1.051 -3.147 1.139", "H 1.675 -1.794 0.456", "H -2.796 -0.478 0.209", "H -2.999 -0.390 1.873", "H -1.085 0.815 1.516", "H 0.828 2.320 2.401", "H 2.031 0.210 2.754", "H 2.596 0.452 0.047", "H 1.636 3.811 -0.142", "H 3.101 2.558 -1.681", "H 1.665 -1.023 -1.601", "H 0.541 2.641 -2.732", "H -3.266 -1.800 1.069", "H 2.915 -1.977 -1.635", "H -1.955 -2.690 2.714", "H 0.428 1.093 -2.035", "H -2.666 2.806 -0.909", "H -2.103 1.343 -0.904", "H -0.390 2.386 -1.368", "H 1.583 -1.956 2.119"], "saddle 4": ["N 1.877 -0.913 -1.132", "Si 0.510 0.274 -0.413", "N -0.099 0.528 -2.083", "N 1.684 1.300 0.314", "Si 1.735 2.839 1.109", "N 0.283 2.978 2.036", "Si -1.004 1.853 1.972", "N -1.034 1.346 0.241", "O 0.445 -3.320 1.199", "P -0.547 -2.549 0.347", "O -1.979 -2.592 0.861", "O -0.441 -2.890 -1.150", "O -0.121 -0.980 0.454", "O -1.825 -1.264 -2.501", "O 2.919 -2.308 1.211", "O -3.237 -0.576 -0.316", "H 1.425 -1.699 -1.618", "H 2.422 -1.343 -0.360", "H -0.557 1.427 -2.253", "H 0.606 0.423 -2.818", "H 2.633 0.929 0.234", "H 2.963 2.855 1.940", "H 1.820 3.982 0.162", "H 0.104 3.867 2.504", "H -0.822 0.614 2.750", "H -2.281 2.508 2.318", "H -1.867 0.755 0.054", "H 2.002 -2.701 1.265", "H -1.175 2.194 -0.323", "H -1.311 -2.033 -2.013", "H 2.541 -0.483 -1.784", "H -1.040 -0.398 -2.366", "H 2.975 -1.695 1.959", "H -2.540 -1.016 -1.853", "H -2.871 -1.358 0.198", "H -4.190 -0.552 -0.146"], "saddle 5": ["N -1.047 1.292 -2.025", "Si -0.066 0.622 -0.455", "N -0.670 2.134 0.462", "N 0.733 0.006 1.124", "Si 2.363 0.448 1.623", "N 3.394 -0.142 0.384", "Si 2.932 -0.139 -1.275", "N 1.399 0.675 -1.356", "O -2.222 -2.694 0.502", "P -1.026 -2.229 -0.295", "O 0.311 -2.371 0.509", "O -1.178 -0.619 -0.454", "O -0.906 -2.813 -1.682", "O -2.585 -1.404 2.808", "O -0.744 -1.052 -3.717", "O -2.134 1.261 2.651", "H -0.974 0.563 -2.762", "H -2.048 1.415 -1.840", "H -1.235 2.802 -0.073", "H -1.250 1.839 1.296", "H 0.631 -1.282 0.895", "H 2.692 -0.198 2.913", "H 2.421 1.923 1.789", "H 4.224 -0.667 0.660", "H 2.876 -1.530 -1.793", "H 3.858 0.623 -2.150", "H 1.317 1.146 -2.258", "H -3.488 -1.598 3.098", "H 0.116 2.671 0.849", "H -0.778 -1.723 -2.982", "H -2.472 -1.899 1.946", "H -1.675 1.476 3.477", "H 0.074 0.106 1.905", "H 0.164 -1.094 -4.050", "H -2.299 0.280 2.695", "H -0.708 2.175 -2.422"]}, "run_times": ["search by a learned potential (OrbMol-v2) plus a model of solvation (36 atoms): 901 s on 32 vCPUs (AMD EPYC).", "convergence of saddles, with the descents to their ends, by B3LYP-D4 in C-PCM water, in PySCF, 9 runs (36 atoms): 775 to 2,053 s each on 16 vCPUs (AMD EPYC, Intel Xeon).", "relaxation of the lowest candidates by B3LYP-D4 in C-PCM water, in PySCF, 8 runs (27 to 36 atoms): 83 to 1,496 s each on 16 vCPUs (AMD EPYC, Intel Xeon).", "vibrations by B3LYP-D4 in C-PCM water, in PySCF, 20 runs (27 to 36 atoms): 699 to 1,519 s each on 32 vCPUs (AMD EPYC, Intel Xeon).", "def2-TZVPD single points in PySCF, in four functionals in SMD water, and in ωB97M-V also in C-PCM and a vacuum, 12 runs (27 to 36 atoms): 533 to 2,273 s each on 8 vCPUs (AMD EPYC, Intel Xeon).", "search by a learned potential (OrbMol-v2) plus a model of solvation, 6 runs (17 to 27 atoms): 238 to 600 s each on 16 vCPUs (AMD EPYC, Intel Xeon).", "relaxation of the lowest candidates by B3LYP-D4 in C-PCM water, in PySCF (19 atoms): 188 s on 8 vCPUs (AMD EPYC).", "vibrations by B3LYP-D4 in C-PCM water, in PySCF, 3 runs (17 to 19 atoms): 212 to 289 s each on 16 vCPUs (AMD EPYC).", "relaxation of the lowest candidates by B3LYP-D4 in C-PCM water, in PySCF, 3 runs (8 to 17 atoms): 66 to 276 s each on 4 vCPUs (AMD EPYC, Intel Xeon).", "def2-TZVPD single points in PySCF, in four functionals in SMD water, and in ωB97M-V also in C-PCM and a vacuum, 4 runs (8 to 19 atoms): 177 to 293 s each on 4 vCPUs (AMD EPYC, Intel Xeon).", "search by a learned potential (OrbMol-v2) plus a model of solvation (8 atoms): 161 s on 4 vCPUs (AMD EPYC).", "vibrations by B3LYP-D4 in C-PCM water, in PySCF (8 atoms): 79 s on 4 vCPUs (AMD EPYC)."]}